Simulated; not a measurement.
{"formula": "MgZn2WO6", "space_group": "R3", "property": "refractive index and optical absorption", "method": {"name": "r²SCAN by independent particles, moved to HSE06's gap, without excitons, local fields, phonons or spin–orbit coupling", "program": "dft", "known_error": "In our tests on 54 crystals with direct gaps over 1.2 eV, it missed the refractive index measured below the gap by 3% on average, while Abbe numbers were about a quarter too high, and absorption near the edge was often only half the measured."}, "notes": ["If p, d or f levels of W form a band edge, spin–orbit coupling mixes them, which can brighten a weak or forbidden transition, though not one that parity forbids.", "The onsets share the error of HSE06's gap. In our tests on 35 oxides of early transition metals to which it gave over 4 eV, HSE06's gap was always wider than the measured one, mostly an edge of absorption, by 1.0 eV on average.", "Coordinates of k are in the reciprocal axes of the conventional cell.", "The remaining notes are on the crystal's structure and ground state.", "In a wide-gap oxide of Ti, V, Nb, Ta, Mo or W, the gap in r²SCAN is typically 0 to 15% below the measured edge of absorption, by our tests."], "caution": "Some of these results are doubtful; see the notes after them.", "values": {"refractive_index_at_long_wavelengths": 2.12, "electronic_permittivity": 4.5, "refractive_index_at_589_nm": 2.19, "refractive_index_at_589_nm_by_polarisation": {"across c": 2.2, "along c": 2.16}, "birefringence_at_long_wavelengths": 0.033, "birefringence_at_589_nm": 0.036, "abbe_number": 23, "onset_of_direct_absorption_at_1_per_μm_eV": 4.51, "onset_above_band_gap_eV": 0.33, "onset_of_direct_absorption_at_10_per_μm_eV": 4.6, "direct_absorption_at_589_nm_per_μm": 0, "efficiency_of_an_ideal_solar_cell_0.5_μm_thick_by_direct_absorption_percent": 0.0}, "structure": {"cell": {"a": 5.166, "c": 13.817}, "sites": [["Mg", "3a", 0, 0, 0], ["Zn", "3a", 0, 0, 0.2451], ["Zn", "3a", 0, 0, 0.709], ["W", "3a", 0, 0, 0.4974], ["O", "9b", 0.0178, 0.7167, 0.5931], ["O", "9b", 0.0376, 0.3449, 0.0958]], "relaxed_in": "r²SCAN", "starting_structure": "a calculated one from the Alexandria database"}, "ground_state": {"method": "r²SCAN", "program": "dft", "energy_above_hull_meV_per_atom": 65, "magnetic_order": "none"}, "notes_on_the_results": {"notes": ["Every transition is moved up by 1.17 eV, which makes the least direct gap 4.51 eV, as in HSE06. The band gap in HSE06 is 4.18 eV, and without phonons nothing is absorbed between the two.", "The transition across r²SCAN's least direct gap, at a point near k = (0, 0, 0.86), is weak: its Kane energy 2|p|²/m is 0.63 eV, as a mean over polarisations (0.95 across c and 0.00 along c). The first transition at that point whose mean Kane energy is 1 eV or more lies 0.88 eV higher. But absorption is strong just above that gap, so the transition across the least direct gap doesn't describe the edge.", "The polarisations' onsets lie close together: their spread, from where one reaches 1 per μm to where all do, is 0.06 eV.", "Up to 12 eV, the mean ε₂, smoothed by 0.1 eV, has peaks of 8.8 at 5.7 eV and 4.5 at 11.1 eV.", "Spin–orbit coupling, which is left out, narrows the least direct gap by 0.08 eV, and may move the onsets by as much."]}, "run_times": {"this_property": ["HSE06 single point with band energies (10 atoms, 4×4×4 k-mesh, bands at 5 k-points): 18 s on 16 vCPUs (AMD EPYC).", "r²SCAN single point with independent-particle optics (10 atoms, 196 k-points, 73 bands, k·p interpolation between the k-points): 39 s on 4 vCPUs (AMD EPYC).", "r²SCAN single point with independent-particle optics (10 atoms, 196 k-points, 1 k-point for the optics, 21 empty bands): 16 s on 4 vCPUs (AMD EPYC).", "Together these used 8.5 vCPU-minutes."]}}